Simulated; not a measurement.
{"formula": "Ba2Fe2N3", "space_group": "Cmce", "property": "surface energy and work function", "of": {"face": "(1 1 0)", "termination": "half a plane of N, with Ba at 0.88 Å beneath it as cut"}, "method": {"name": "r²SCAN on a slab", "program": "dft", "known_error": "In our r²SCAN tests on four faces of Fe and Ni, work functions were 0.25 to 1.0 eV too low, and Fe's mean surface energy matched measurement; other magnets' are untested."}, "notes": ["The slab was started in the crystal's magnetic order, and no other was tried at the face.", "The surface stress is rough: in our test on one face of a metal, it went from 0.8 to 1.9 N/m with the mesh and the thickness.", "The moments are sizes, for each element's outermost atoms, however deep those lie. Each is within a sphere whose radius is about 0.4 of its atom's shortest bond, so a change in that bond at the face changes the value by that alone.", "The cut leaves half of one plane on each side, and a face that ends in a whole plane can have very different values.", "The cut breaks 15.5 Ba–N (2.85 to 2.99 Å) and 2.6 Fe–N (1.84 Å) bonds per nm², for the two new faces together.", "The slab is bare and stoichiometric. A learned potential (PET-OMat) chose its cut and starting positions, from which r²SCAN relaxed it. A reconstruction may have been missed, and no other thickness was tried.", "The remaining notes are on the crystal's structure and ground state.", "r²SCAN can give a metal moments that are too large, or that the real one lacks, and can choose the wrong order.", "r²SCAN puts the magnetic metals Cr, Fe and Co too low in energy beside many of their compounds, so this crystal's energy above the hull may be too high."], "caution": "The crystal's structure or ground state is in some doubt; see the notes after the results.", "values": {"surface_energy_J_per_m2": 0.93, "work_function_eV": 2.41, "tensile_surface_stress_averaged_over_directions_N_per_m": -1.0, "outer_atoms_move_out_from_slab_middle_A": {"N": -0.7}, "moment_within_spheres_of_topmost_atoms_μB": {"Fe": {"least": 1.26, "greatest": 2.12}}, "their_moment_within_spheres_in_the_crystal_μB": {"Fe": 2.17}}, "structure": {"cell": {"a": 8.535, "b": 10.407, "c": 5.754}, "sites": [["Ba", "8e", 0.25, 0.1175, 0.25], ["Fe", "8f", 0, 0.1526, 0.8394], ["N", "4a", 0, 0, 0], ["N", "8f", 0, 0.2151, 0.5476]], "relaxed_in": "r²SCAN", "starting_structure": "a calculated one from the Alexandria database", "slab": {"atoms": 56, "thickness_A": 13.2, "surface_cell": {"a": 5.75, "b": 13.46, "gamma": 90.0}}}, "ground_state": {"method": "r²SCAN", "program": "dft", "energy_above_hull_meV_per_atom": 3, "magnetic_order": "antiferromagnetic"}, "notes_on_the_results": {"notes": ["Another cut of this face gives 0.96 J/m², as the mean of its two sides.", "The remaining notes are on the crystal's structure and ground state.", "The crystal's relaxation moved far from the starting structure.", "The crystal's relaxation began in space group P2_1/c with 14 atoms in the primitive cell, and ended within 0.03 Å of the higher symmetry of space group Cmce.", "Without a U, r²SCAN may turn an insulating nitride with moments into a metal: in our tests HSE06 opened a gap of over 0.3 eV in 12 of 40 such metals."]}, "run_times": {"this_property": ["The learned potential PET-OMat, first guess at the structure, which DFT may not use (28 atoms): 12 s on 4 vCPUs (AMD EPYC).", "The learned potential PET-OMat, screening and relaxations of candidate slabs, 4 runs: from 1.7 min (at most 96 atoms, 1 face) to 8.9 min (at most 146 atoms, 6 faces) on 16 vCPUs (AMD EPYC), summing to 17 min.", "r²SCAN relaxation in a fixed cell, 5 runs (56 atoms, spin-polarised, cell with vacuum): from 6.3 min (21 k-points, 8 steps) to 18 min (35 k-points, 9 steps) on 16 vCPUs (Intel Xeon), summing to 49 min.", "r²SCAN single point, 8 runs (spin-polarised): from 97 s (28 atoms, 490 k-points) to 37 min (56 atoms, 70 k-points, cell with vacuum) on 16 vCPUs (Intel Xeon), summing to 73 min.", "Together these used 37 vCPU-hours.", "These runs were for 5 cuts of its faces together."]}}